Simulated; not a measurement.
{"formula": "TiMnPt2", "space_group": "Pmmm", "property": "plasma frequency and Fermi velocity", "method": {"name": "r²SCAN", "program": "The DFT code and BoltzTraP2 26.3.1", "known_error": "In our tests on 28 metals, its plasma frequencies missed the measured ones by 13% in the median and were mostly too high, most of all in the magnets Fe and FeSn, at 1.7 and 2.6 times the measured."}, "notes": ["BoltzTraP2 interpolated the bands from 1944 irreducible k-points. The sums over the Fermi surface are at 300 K, without spin–orbit coupling. The plasma frequency is Drude's, unscreened. All electrons are taken to have one mean free path λ, which isn't calculated. Correlations that make electrons heavier are left out.", "These are the figures of the magnetic order that is given, and can change much with that order.", "The remaining notes are on the crystal's structure and ground state.", "r²SCAN can give a metal moments that are too large, or that the real one lacks, and can choose the wrong order."], "caution": "The crystal's structure or ground state is in some doubt; see the notes after the results.", "values": {"plasma_frequency_eV": 4.58, "rms_fermi_velocity_1e5_m_per_s": 4.32, "resistivity_times_mean_free_path_1e-16_ohm_m2": 11.4, "lowest_plasma_frequency_eV": 3.51, "highest_plasma_frequency_eV": 5.69, "resistivity_times_mean_free_path_along_best_axis_1e-16_ohm_m2": 8.18, "resistivity_times_mean_free_path_along_worst_axis_1e-16_ohm_m2": 17.7}, "structure": {"cell": {"a": 2.819, "b": 3.745, "c": 5.664}, "sites": [["Ti", "1a", 0, 0, 0], ["Mn", "1c", 0, 0, 0.5], ["Pt", "2t", 0.5, 0.5, 0.2531]], "relaxed_in": "r²SCAN", "starting_structure": "a calculated one from the Alexandria database"}, "ground_state": {"method": "r²SCAN", "program": "dft", "energy_above_hull_meV_per_atom": 14, "magnetic_order": "antiferromagnetic"}, "notes_on_the_results": {"notes": ["The plasma frequency is 5.69 eV along b, 4.27 along a and 3.51 along c, with a root mean square of 4.58. On their own k-mesh, these sums have 0.64 states per eV and atom at the Fermi level.", "The resistivity times λ is 8.18 × 10⁻¹⁶ Ω m² along b, 11.9 along a and 17.7 along c, with a harmonic mean of 11.4.", "The remaining notes are on the crystal's structure and ground state.", "The crystal's relaxation began in space group P4/mmm with 4 atoms in the primitive cell, and didn't keep that symmetry.", "Against the structure on which the magnetic orders were first compared, the lowest one's relaxation strains the crystal by up to 15.8%."]}, "run_times": {"this_property": ["r²SCAN single point with band energies, 11 runs (8 atoms, 1,600 k-points, spin-polarised): from 19 s (bands at 300 k-points) to 43 s (bands at 486 k-points) on 16 vCPUs, summing to 5.8 min.", "BoltzTraP2, band interpolation and Boltzmann transport, 4 runs (8 atoms, 14 bands): from 6 s (116 irreducible k-points) to 27 s (1,944 irreducible k-points) on 4 vCPUs (AMD EPYC), summing to 51 s.", "Together these used 96 vCPU-minutes."]}}